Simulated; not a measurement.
{"formula": "TiAl3", "space_group": "Pm-3m", "property": "dilute substitutional solute", "of": {"solute": "Rh"}, "method": {"name": "r²SCAN supercell, relaxed in a fixed cell and corrected for its strain", "program": "dft", "known_error": "In pure non-magnetic metals, plain r²SCAN missed 22 measured heats of solution by 0.13 eV on average and up to 0.5, 32 changes of volume by 0.6 Å³ and up to 3.8, with transition metals' the worst, and 18 bindings with a vacancy by 0.07 eV and up to 0.2, and all three heats at saturation were 0.3 to 0.7 eV too high; no compound was checked."}, "notes": ["One atom of Rh took the place of one of Al or Ti in a supercell of 48 atoms that repeats every 9.7 Å, and the atoms were relaxed in the fixed cell. Each of two unlike sites was calculated."], "caution": "The crystal's structure or ground state is in some doubt; see the notes after the results.", "values": {"replaces": "Al", "heat_of_solution_from_its_element_eV": -2.6, "chemical_potential_of_the_replaced_atom_for_that_heat_from_its_element_eV": -0.22, "heat_of_solution_at_saturation_eV": -0.35, "change_of_volume_Å3_per_solute_atom": -3.8, "strongest_binding_with_a_neighbouring_vacancy_that_is_not_rare_at_that_chemical_potential_eV": -0.24, "that_vacancy_is_of": "Ti"}, "structure": {"cell": {"a": 3.956}, "sites": [["Ti", "1a", 0, 0, 0], ["Al", "3c", 0, 0.5, 0.5]], "relaxed_in": "r²SCAN", "starting_structure": "a calculated one from the Materials Cloud three-dimensional crystals database, as copied in the data set Massive Atomic Diversity"}, "ground_state": {"method": "r²SCAN", "program": "dft", "energy_above_hull_meV_per_atom": 33, "magnetic_order": "none"}, "notes_on_the_results": {"notes": ["Its heat of solution on Al is −2.60 eV, counted from fcc Rh (space group Fm-3m), so dissolving it gives off heat. That is for the growth of the host that favours the solute most, with a chemical potential, counted from the element at 0 K, of −0.22 eV for Al, in equilibrium with solid Ti₃Al₇ from Alexandria. The heat would be −1.82 eV on Ti, in the growth that favours each. So those differences needn't be site preferences. The Rh prefers the site of Al to that of Ti by 1.44 eV where the host is grown poorest in Al, and the site of Al to that of Ti by 0.56 eV where it is poorest in Ti. At saturation the heat on Al is −0.35 eV, with chemical potentials, counted from the elements at 0 K, of −2.24 eV for Rh and −0.22 eV for Al, in equilibrium with solid Rh₂Al₅ from the Materials Project and solid TiAl₂ from the Materials Project. With little or no cost even then, it may dissolve far beyond the dilute limit, or form a compound that isn't listed.", "With the Rh on Al, relaxing moves the nearest atoms: 4 Ti by 0.13 Å outwards; 8 Al by 0.12 Å inwards. The Rh stays on the site, and as nearest neighbours has 8 Al at 2.68 Å and 4 Ti at 2.92 Å. By the cell's stress and the host's bulk modulus, each atom of Rh would shrink the crystal by 3.8 Å³, or 25% of a mean atom's volume. The Rh has next to no moment.", "On Ti the Rh would change the volume by −1.4 Å³, and has 12 Al at 2.49 to 3.13 Å.", "Its binding energy with a vacancy of Ti at 2.80 Å is −0.24 eV, so they repel. There the Rh, which is on Al, moves 0.03 Å away from the empty site. With other neighbours it is −0.50 eV for Al at 2.80 Å. Each is counted from the solute and the vacancy in cells of their own, with every cell corrected for its strain. A lone vacancy takes 0.19 eV on Ti and 0.85 eV on Al, in the growth for which the heat of solution is given. A kind that takes over 0.3 eV more than the cheapest is rare, and its binding doesn't count.", "No site between the atoms was calculated. Each cell was relaxed again after the Rh, or a lone vacancy's neighbour, had been pushed 0.3 Å off its place, so that no symmetry could hold it. That lowered the cell's energy by 0.05 eV for the lone Rh on Ti, and the results above are for that form. A lower form may still have been missed. Zero-point motion and the entropy of vibrations are left out.", "The remaining notes are on the crystal's structure and ground state.", "The crystal lies 33 meV per atom above another structure of this formula, in space group I4/mmm."]}, "run_times": {"this_property": ["Choice of a supercell: 3 s on 16 vCPUs (Intel Xeon).", "r²SCAN single point, 3 runs (4 atoms, 2,592 k-points): 10 to 18 s each on 4 vCPUs, summing to 45 s.", "r²SCAN single point, 16 runs: from 20 s (48 atoms, 3×3×3 k-mesh, spin-polarised) to 2.7 min (47 atoms, 6×6×6 k-mesh) on 16 vCPUs, summing to 19 min.", "r²SCAN relaxation in a fixed cell, 19 runs (3×3×3 k-mesh): from 12 s (48 atoms, 4 steps) to 44 s (48 atoms, 5 steps) on 16 vCPUs (AMD EPYC), summing to 9.8 min.", "Together these used 7.7 vCPU-hours.", "Its runs, timed or not, include those on the perfect crystal, but not any shared ones behind its elements' energies and its competing phases."]}}